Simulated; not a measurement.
{"property": "XPS core-level shifts at a defect", "host": "monoclinic ZrO₂", "formula": "ZrO2", "space_group": "P2_1/c", "defect": "C on a site of O next to an interstitial H", "symbol": "C_O–H_i(-1)", "charge": -1, "series": ["Core-level shifts of C in monoclinic ZrO₂", "Core-level shifts of the host's atoms around a guest on a site of O next to an interstitial H in monoclinic ZrO₂"], "method": "Every value is calculated by DFT, and not measured, in the plane-wave PAW program VASP 6.6.1. The cell has 144 sites, on a lattice from r²SCAN in our DFT code, with one mean-value k-point, a cutoff of 410 eV and the PAW files C, H, O and Zr_sv. The start is the lowest state of this charge in an earlier search of many sites, shapes and spins, in r²SCAN and HSE06. Its relaxation is in the meta-GGA r²SCAN, as a closed shell. That state's bonds, charges and core levels are used to choose at most three atoms, within 5.5 Å of the defect. On that structure, r²SCAN, the screened hybrid HSE06 and the GGA PBEsol give each one's binding energy as the difference of two total energies (ΔSCF), without and with a whole core hole. Its electron leaves the cell, the valence electrons relax, and the atoms and the other core electrons are held. The hole has no spin, and there is no spin–orbit coupling. Such an energy holds a constant of the PAW file, so only its shift is given, from a reference in the same supercell. Our own code aligns each cell with the perfect one by its far atoms' core levels, and takes out the potential of a charged defect's images, as Kumagai and Oba's point charges (Phys. Rev. B 89, 195205) in the crystal's calculated static permittivity. Bader charges are from critic2, with the smooth valence density summed in the whole density's basins, so they can differ from all-electron ones. The warm-ups start from neutral atoms' density, which in a charged cell draws a harmless warning from VASP's mixer (BRMIX).", "definitions": "A positive shift is to a higher binding energy. It's that between two peaks of one sample, with one Fermi level, in the limit of few defects. A defect that moves the Fermi level also moves all the peaks together, which isn't counted. A charged defect's own potential is counted, with no screening by free carriers or by a nearby defect of the other sign. The initial-state part is from the Kohn–Sham core level in the ground state, and the screening part is the rest, which is negative where the electrons screen the hole better than at the reference. The final state is the one that an SCF with a closed shell reached, and there are no satellites, widths or intensities. Few atoms lie beside a dilute defect, so a shift doesn't show that its peak could be seen. A small v is a vacancy.", "lab_check": "This method missed its lab check, whose mark was a mean miss of 25%. On 36 shifts of a host's atom with one or two known bonds changed, r²SCAN's mean miss was 0.63 eV, or 56% of the measured shifts' mean size (59% in HSE06 and 52% in PBEsol). Of the 34 that were measured at 0.3 eV or more, it gave 33 the right sign and 1 almost no shift, but it gave the smaller shift of Si–H in silicon the wrong sign. All are lines of O, C, Si, Ge or As, so no metal's line was checked, and none was measured at a lone defect in a bulk crystal. They are of the same bond at a surface, at an interface or in a film, where its strain, screening and charge differ. Our shift was too large in 13 of the 14 where our defect was charged (mostly O–H), and too small in 15 of the 22 where it was neutral. On 6 shifts between two forms of a guest, mostly in heavily doped or implanted samples, r²SCAN's mean miss was 2.55 eV (89%), with every sign right. Most of that miss is from two shifts in SiO₂ between forms of opposite charge, which it made about 2.5 times too large.", "known_error": "In our tests in r²SCAN, a cell about twice as large moved 35 shifts at 16 charged defects by a mean 0.02 eV (1.5% of their mean size) and at most 0.08, and 12 shifts at 6 neutral ones by a mean 0.04 eV (6%) and at most 0.15, at a deep defect in silicon. A cutoff of 600 eV with harder PAW files for the light elements moved 20 shifts by a mean 0.01 eV (0.7%). Like atoms' core levels in the perfect cells differ by up to 0.04 eV, and mostly by under 0.01, so a shift of under 0.1 eV means little. Searching 61 defects again, with three times the random moves, found a lower state at 7 of their 183 stable charges (4%).", "notes": ["H has no core level."], "lines": [{"line": "C 1s", "atom": "C1", "which": "the defect's own C", "neighbours_in_r²SCAN": "1 H at 1.10 Å, 4 Zr at 2.19 to 2.26 Å and 5 O at 2.67 to 2.80 Å", "Bader_charge_in_r²SCAN_e": -1.49, "against": "the line of C_i(+4) in the same crystal", "note": "With the hole in the reference the lowest empty level lies only 0.03 eV in r²SCAN and 0.03 eV in PBEsol above the highest filled one, at this k-point. So some charge may have fallen towards that hole, or another final state may lie close by, and this shift is less sure.", "shift_eV": {"r²SCAN": -10.94, "HSE06": -11.39, "PBEsol": -10.14}, "agreement_between_methods": "The three methods agree on the sign. They span 1.25 eV, or 12% of their mean size.", "parts_in_r²SCAN_eV": {"initial_state": -9.59, "screening": -1.35}, "alignment_and_images_included_in_r²SCAN_eV": -0.84, "reference_sites_in_r²SCAN": [{"neighbours": "3 O at 1.28 to 1.29 Å and 3 Zr at 2.48 to 2.87 Å", "Bader_charge_e": 2.27}]}, {"line": "Zr 3d", "atom": "Zr5", "which": "the Zr whose bonds the defect changes most, or one of several such, which is on or near a site of its own, 2.2 Å from the nearest part of the defect", "neighbours_in_r²SCAN": "6 O at 2.04 to 2.34 Å, 1 C at 2.19 Å and 1 H at 2.22 Å", "Bader_charge_in_r²SCAN_e": 2.53, "against": "the line of Zr in the perfect crystal", "shift_eV": {"r²SCAN": -0.99, "HSE06": -1.04, "PBEsol": -0.92}, "agreement_between_methods": "The three methods agree on the sign. They span 0.12 eV, or 12% of their mean size.", "parts_in_r²SCAN_eV": {"initial_state": -0.71, "screening": -0.28}, "alignment_and_images_included_in_r²SCAN_eV": -0.13, "reference_sites_in_r²SCAN": [{"neighbours": "7 O at 2.05 to 2.27 Å", "Bader_charge_e": 2.66}]}, {"line": "O 1s", "atom": "O11", "which": "of the O at and around the defect, the one with the largest initial-state shift, which is on or near a site of its own, 2.7 Å from the nearest part of the defect", "neighbours_in_r²SCAN": "4 Zr at 2.11 to 2.34 Å", "Bader_charge_in_r²SCAN_e": -1.36, "against": "the line of O on the same kind of site in the perfect crystal", "shift_eV": {"r²SCAN": -0.33, "HSE06": -0.35, "PBEsol": -0.31}, "shift_from_the_mean_line_of_all_its_sites_eV": {"r²SCAN": -0.1, "HSE06": -0.1, "PBEsol": -0.08}, "agreement_between_methods": "The three methods agree on the sign. They span 0.04 eV, or 12% of their mean size.", "parts_in_r²SCAN_eV": {"initial_state": -0.27, "screening": -0.06}, "alignment_and_images_included_in_r²SCAN_eV": -0.13, "reference_sites_in_r²SCAN": [{"is_this_atom's": true, "share": 0.5, "neighbours": "4 Zr at 2.15 to 2.27 Å", "Bader_charge_e": -1.36, "shift_from_the_mean_eV": 0.22}, {"share": 0.5, "neighbours": "3 Zr at 2.05 to 2.16 Å", "Bader_charge_e": -1.3, "shift_from_the_mean_eV": -0.22}]}], "structure_in_r²SCAN": {"shape": "One C lies on a 4-fold site of O, with 1 H at 1.10 Å, 4 Zr at 2.19 to 2.26 Å and 5 O at 2.67 to 2.80 Å. One H lies between the sites, with 1 C at 1.10 Å, 3 O at 2.08 to 2.37 Å and 3 Zr at 2.22 to 2.41 Å. Those two atoms are 1.10 Å apart. The site of O that holds C is of kind 1 of 2, which has 4 Zr at 2.15 to 2.27 Å in the perfect crystal.", "largest_force_eV_per_Å": 0.03, "triplet_above_the_closed_shell_at_this_structure_and_k_point_eV": 3.15, "nearest_and_most_shifted_atoms": {"columns": "atom, x, y and z (Å from the defect's middle), Bader charge (e), and initial-state shift (eV; C 1s, O 1s and Zr 3d) from its own site in the perfect crystal, or for one of the defect's own atoms from its reference", "rows": ["C1 -0.335 0.265 -0.348 -1.49 -9.59", "H2 0.335 -0.265 0.348 +0.00 –", "O3 1.490 -1.997 0.307 -1.30 -0.19", "O4 2.001 0.667 1.350 -1.31 -0.21", "Zr5 0.232 1.838 1.059 +2.53 -0.71", "Zr6 -1.489 1.283 -1.944 +2.58 -0.42", "Zr7 -1.989 -0.833 0.639 +2.54 -0.64", "Zr8 0.674 -1.292 -1.638 +2.58 -0.48", "O9 -0.858 0.212 2.342 -1.35 -0.25", "O10 -2.810 -0.143 -1.256 -1.29 -0.26", "O11 -0.876 -2.476 -0.598 -1.36 -0.27", "O12 -0.908 2.896 -0.585 -1.35 -0.22", "O13 2.469 -0.244 -1.332 -1.30 -0.20", "O14 0.048 0.179 -3.065 -1.35 -0.16", "Zr15 3.172 -0.851 0.616 +2.65 -0.16", "O16 -1.296 -2.346 2.038 -1.36 -0.18", "O17 -3.254 2.439 -2.282 -1.30 -0.25"]}, "references": {"C_i(+4)": "One C lies between the sites, with 3 O at 1.28 to 1.29 Å and 3 Zr at 2.48 to 2.87 Å."}, "primitive_cell_Å": ["5.1534 0.0000 -0.0098", "0.0000 5.2249 0.0000", "-0.8617 0.0000 5.2606"], "supercell_matrix": [[-1, -2, -1], [1, -2, 1], [-2, 1, 1]], "nearest_image_Å": 12.5}, "run_times": ["r²SCAN relaxation in VASP, with core levels and a triplet's single point, 2 runs (145 atoms): 816 to 1,048 s each on 16 vCPUs (AMD EPYC, Intel Xeon).", "r²SCAN relaxation of the perfect cell in VASP, with core levels and Bader charges (144 atoms): 405 s on 16 vCPUs (AMD EPYC).", "r²SCAN single point in VASP, and its Bader charges in critic2, 3 runs (144 to 145 atoms): 312 to 348 s each on 16 vCPUs (AMD EPYC).", "r²SCAN single points without a core hole and with each, in VASP, from a semilocal warm-up, 4 runs (144 to 145 atoms): 577 to 1,381 s each on 16 vCPUs (AMD EPYC, Intel Xeon).", "HSE06 single point without a core hole, in VASP, from a semilocal warm-up, 3 runs (144 to 145 atoms): 975 to 1,571 s each on 16 vCPUs (AMD EPYC).", "HSE06 single point with a core hole, in VASP, from a semilocal warm-up, 7 runs (144 to 145 atoms): 973 to 1,860 s each on 16 vCPUs (AMD EPYC, Intel Xeon).", "PBEsol single points without a core hole and with each, in VASP, from a semilocal warm-up, 4 runs (144 to 145 atoms): 239 to 523 s each on 16 vCPUs (AMD EPYC).", "PBEsol single point without a core hole, in VASP, from a semilocal warm-up (144 atoms): 140 s on 16 vCPUs (AMD EPYC)."]}